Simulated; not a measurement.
{"formula": "K2GeSe3", "space_group": "P-1", "property": "band gap", "method": {"name": "HSE06, without phonons or spin–orbit coupling, but for the values that name the coupling", "program": "dft", "known_error": "In our tests on 150 semiconductors to which it gave 1 to 4 eV, HSE06 missed the measured gap by 0.3 eV on average, and was up to about 1 eV too narrow in ionic ones."}, "notes": ["HSE06's band edges were sought on its k-mesh, at points where the ground state's bands lie at or near their edges, and where its own levels pointed to a narrower gap. So a place that symmetry doesn't fix is usually taken from those bands, and is only rough.", "Coordinates of k are in the reciprocal axes of the conventional cell."], "values": {"band_gap_eV": 2.67, "gap_type": "indirect", "valence_top_at": "Γ", "conduction_bottom_at": "near k = (0.12, 0.5, 0)", "least_direct_gap_eV": 2.77, "least_direct_gap_at": "near k = (0.04, 0.47, −0.05)", "band_gap_with_spin_orbit_eV": 2.66}, "structure": {"cell": {"a": 6.811, "b": 7.371, "c": 8.497, "alpha": 74.47, "beta": 72.64, "gamma": 66.77}, "sites": [["K", "2i", 0.1004, 0.2023, 0.1176], ["K", "2i", 0.3563, 0.5368, 0.3146], ["Ge", "2i", 0.3594, 0.0596, 0.6872], ["Se", "2i", 0.1564, 0.3874, 0.716], ["Se", "2i", 0.2761, 0.9552, 0.4705], ["Se", "2i", 0.3708, 0.8132, 0.921]], "relaxed_in": "r²SCAN+rVV10", "starting_structure": "a calculated one from the Materials Project"}, "ground_state": {"method": "r²SCAN+rVV10", "program": "dft", "energy_above_hull_meV_per_atom": 0, "band_gap_eV": 2.03, "magnetic_order": "none"}, "notes_on_the_results": {"notes": ["The gap with spin–orbit coupling is HSE06's, less the 0.01 eV that the coupling takes from the gap in r²SCAN on this structure."]}, "run_times": {"this_property": ["HSE06 single point with band energies (12 atoms, 36 k-points, bands at 9 k-points): 18 s on 32 vCPUs (AMD EPYC).", "r²SCAN single point, 2 runs (12 atoms): 11 s (36 k-points) and 33 s (120 k-points) on 4 vCPUs (Intel Xeon 6975P-C).", "r²SCAN single point with band energies (12 atoms, 36 k-points, bands at 106 k-points): 25 s on 4 vCPUs (Intel Xeon 6975P-C).", "r²SCAN single point with band energies, 2 runs (12 atoms, 36 k-points): 9 s (bands at 45 k-points) and 24 s (bands at 53 k-points) on 16 vCPUs (AMD EPYC).", "r²SCAN+SOC single point with band energies (12 atoms, 36 k-points, with a search for the band edges over many further k-points): 23 s on 16 vCPUs (AMD EPYC).", "Together these used 29 vCPU-minutes.", "Of these, the runs added for a study of the band edges with spin–orbit coupling (methods run: r²SCAN, r²SCAN+SOC) used 20 vCPU-minutes.", "A calculation may also rest on runs that weren't added for it."]}}